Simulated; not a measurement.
{"formula": "CoZn", "space_group": "P4/mmm", "property": "Bader charges", "method": {"name": "r²SCAN, with Bader's analysis of the density", "program": "our DFT code", "known_error": "In our tests on over 100 crystals, our DFT code's and VASP's mean charges of an element differed by 0.01 e in the median, and by about 0.3 e at most, in perchlorates, where our DFT code's match a calculation with all the electrons."}, "notes": ["A Bader charge is not an oxidation state: in a salt it's usually smaller, and in an alloy it also counts how the atoms share the space.", "Our own script averages the atoms' charges, and gives any maximum of the density on a bond between two like atoms of a non-metal or metalloid to those atoms.", "Electrons between the atoms, as in an electride, count as an atom's unless the density has a maximum there.", "The remaining notes are on the crystal's structure and ground state.", "r²SCAN puts the magnetic metals Cr, Fe and Co too low in energy beside many of their compounds, so one that has been made can seem unstable, most of all where that element is among its competing phases.", "r²SCAN can give a metal moments that are too large, or that the real one lacks, and can choose the wrong order."], "caution": "The crystal's structure or ground state is in some doubt; see the notes after the results.", "structure": {"cell": {"a": 2.513, "c": 3.815}, "sites": [["Co", "1a", 0, 0, 0], ["Zn", "1d", 0.5, 0.5, 0.5]], "relaxed_in": "r²SCAN", "starting_structure": "a calculated one from the Alexandria database"}, "values": {"mean_charges_e": {"Co": -0.07, "Zn": 0.07}, "mean_basin_volumes_Å3": {"Co": 12.2, "Zn": 11.9}}, "ground_state": {"method": "r²SCAN", "program": "our DFT code", "energy_above_hull_meV_per_atom": 71, "magnetic_order": "antiferromagnetic"}, "notes_on_the_results": {"notes": ["The remaining notes are on the crystal's structure and ground state.", "Another structure of this formula, one from Alexandria in space group P4/nmm, lies 9 meV per atom below the crystal."]}, "run_times": {"this_property": ["Our DFT code, r²SCAN single point with Bader charges (4 atoms, 4,800 k-points, spin-polarised): 53 s on 4 vCPUs (Intel Xeon)."]}}